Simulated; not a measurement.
{"formula": "Na2BiPuS4", "space_group": "P2/m", "property": "refractive index and optical absorption", "method": {"name": "r²SCAN by independent particles, moved to HSE06's gap, without excitons, local fields, phonons or spin–orbit coupling", "program": "dft", "known_error": "In our test on PbTe, whose gap spin–orbit coupling nearly closes, this method falsely made it a solar cell of 28% efficiency."}, "notes": ["Spin–orbit coupling, which is left out, splits a partly filled f shell, and may change the gap and this spectrum markedly.", "The onsets share the error of HSE06's gap. We have no test on such magnets, and in our tests on four magnetic dioxides of actinides HSE06 missed the measured gap by 0.3 eV on average.", "The remaining notes are on the crystal's structure and ground state.", "A partly filled 5f shell has several states in r²SCAN, and a calculation can end in one that is up to 0.1 eV per atom above the lowest, with another gap and another ranking of the magnetic orders.", "r²SCAN puts the filled 5f levels of plutonium too high and the empty ones too low, so the real gap may be much wider than r²SCAN's.", "The ground state's two gaps alone don't show whether spin–orbit coupling has inverted the bands.", "With spin–orbit coupling a gap in r²SCAN is usually too narrow, unless the bands are inverted, so it needn't be nearer the real one than the gap without.", "r²SCAN can choose the wrong magnetic order, or give one to a crystal that really has none."], "caution": "Some of these results are doubtful; see the notes after them.", "structure": {"cell": {"a": 7.048, "b": 4.085, "c": 7.054, "beta": 109.54}, "sites": [["Na", "1a", 0, 0, 0], ["Na", "1e", 0.5, 0.5, 0], ["Bi", "1f", 0, 0.5, 0.5], ["Pu", "1g", 0.5, 0, 0.5], ["S", "2m", 0.2482, 0, 0.7361], ["S", "2n", 0.2579, 0.5, 0.2666]], "relaxed_in": "r²SCAN", "starting_structure": "a calculated one from the Alexandria database"}, "values": {"refractive_index_at_long_wavelengths": 2.44, "electronic_permittivity": 5.95, "refractive_index_at_589_nm": 2.58, "refractive_index_at_589_nm_by_polarisation": {"perpendicular to the ab plane": 2.42, "along a": 2.63, "along b": 2.69}, "birefringence_at_long_wavelengths": 0.21, "birefringence_at_589_nm": 0.268, "abbe_number": null, "onset_of_direct_absorption_at_1_per_μm_eV": 2.84, "onset_above_band_gap_eV": 0.55, "onset_of_direct_absorption_at_10_per_μm_eV": 3.82, "direct_absorption_at_589_nm_per_μm": 0, "efficiency_of_an_ideal_solar_cell_0.5_μm_thick_by_direct_absorption_percent": 7.3}, "ground_state": {"method": "r²SCAN", "program": "dft", "energy_above_hull_meV_per_atom": 0, "magnetic_order": "antiferromagnetic"}, "notes_on_the_results": {"notes": ["Spin–orbit coupling takes much of r²SCAN's gap, so this spectrum, which lacks it, may be far from the real one.", "Every transition is moved up by 1.22 eV, which makes the least direct gap 2.29 eV, as in HSE06. That is also its band gap.", "The transition across r²SCAN's least direct gap is forbidden or nearly so: its Kane energy 2|p|²/m is under 0.01 eV. The first transition at that point whose mean Kane energy is 1 eV or more lies 2.09 eV higher.", "Direct absorption that is under 1 per μm, but can still matter in a thick piece, begins at the least direct gap of 2.29 eV.", "Some polarisation reaches 1 per μm at 2.63 eV, and at 2.92 eV all of them do, a spread of 0.29 eV. The first polarisation lies nearly perpendicular to the ab plane and the last nearly perpendicular to the ab plane, 15° apart. In between, the strongest absorption falls back to 0.37 per μm, at 2.75 eV.", "Up to 9 eV, the mean ε₂, smoothed by 0.1 eV, has a peak of 13 at 5.6 eV.", "The mean index rises by 0.1211 from 656 to 486 nm, for an Abbe number of 13.1, which doesn't count, since the crystal absorbs at or near those wavelengths.", "Sunlight (AM1.5G) offers 9.1 mA/cm² above the band gap of 2.29 eV, of which a film 500 nm thick on a mirror, with no reflection at its front, absorbs 4.1. With only the radiative loss of a perfect absorber with that gap, a film's efficiency would be 7.3%. That is as uncertain as the absorption near the edge.", "The shift exceeds the gap that it corrects, so the strength of the absorption near the edge is uncertain. Where that absorption is strong, the index is uncertain too, even at long wavelengths. In a magnet one shift for all transitions is crude, and those within an ion's own shell, which colour many such crystals, are missing. With Bi and Pu, spin–orbit coupling could lower the edge by anything from almost nothing to about 1.2 eV, and no value from this spectrum is corrected for that. If p, d or f levels of Bi and Pu form a band edge, spin–orbit coupling mixes them, which can brighten a weak or forbidden transition, though not one that parity forbids, and can shrink the spread between polarisations. r²SCAN misplaces the f levels of Pu, so the transitions from or to them are unreliable.", "The remaining notes are on the crystal's structure and ground state.", "The ground state's moments on plutonium are the spins alone, without the orbital moments that spin–orbit coupling brings. The real moments on plutonium, and their order, may be quite different, or they may vanish."]}, "run_times": {"this_property": ["HSE06 single point with band energies, 2 runs (16 atoms, 3×3×3 k-mesh, bands at 6 k-points, spin-polarised): 8.1 to 9.5 min each on 16 vCPUs (Intel Xeon).", "PBEsol+U single point, 2 runs (16 atoms, 6 k-points, spin-polarised): 19 to 21 s each on 4 vCPUs (Intel Xeon).", "PBEsol+U search for the lowest filling of the orbitals (16 atoms, 6 k-points, spin-polarised, light settings): 49 s on 4 vCPUs (Intel Xeon).", "r²SCAN single point with independent-particle optics, 2 runs (16 atoms, 120 k-points, spin-polarised): 52 s (1 k-point for the optics, 48 empty bands) and 22 min (95 empty bands, k·p interpolation between the k-points) on 16 vCPUs (Intel Xeon).", "Together these used 11 vCPU-hours."]}}